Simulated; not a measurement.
{"material": "amorphous SiO₂/largely crystalline HfO₂ with an oxide layer of 50% Pb and 50% Ti", "family": "dipole layers between amorphous silica and largely crystalline hafnia", "design": {"dopant": "Ti", "codopant": "Pb", "share": 50}, "added_cations_1e14_per_cm2": {"Pb": 3.63, "Ti": 3.63}, "method": "Learned potentials made this structure. NEP89 quenched the two films, and PET-MAD relaxed them, and then, with every mass set to 25 u, melted the middle of the stack at 5000 K, held it at 3200 K for 4.5 ps, cooled it to 1400 K in 9 ps and then to 100 K, and relaxed it. r²SCAN at 500 eV (PAW, Γ point, dipole correction) then relaxed it for up to 12 steps, towards 0.12 eV/Å. Atoms tagged 0 stayed where the potentials put them, and those tagged 2 moved as one body. The undoped stacks' and crystalline oxides' values were calculated beforehand in the DFT code, with the same PAW files. A threshold shift is the vacuum step of a blank, which is the same stack with a layer of HfO₂, less this stack's.", "check_against_measurements": "This method missed its check: for six elements, differences between mean shifts were 0.32 V off, where 0.25 was allowed and predicting no change gives 0.44. That supports a large change's direction, and not its size. The other quantities are unchecked. No measured shift was compared for Pb. Measured with Ti alone, in other stacks: about +0.25 V for 1 nm of its oxide (Maeng et al., Applied Physics Letters 96, 082905, 2010).", "limits": "There is no silicon channel, gate metal or fixed charge, and the layer was put at the interface by hand. The potentials have no explicit long-range electrostatics. PET-MAD's energies favour large dipoles more than r²SCAN's do, so it probably exaggerates differences between layers. The slab's free faces can set its gap. The melt's height is fixed by an assumed volume for each oxide, which the added thickness mostly repeats.", "note": "This is one small glass. Its step scatters from glass to glass by 0.6 to 1.2 V, depending on the layer, so only the mean of many is a prediction. A state's shares are as the DFT code divides it among the atoms, and another division would give other shares.", "zero_of_the_shifts": "The blank only adds HfO₂ to HfO₂, which should shift nothing, yet its vacuum step lies 0.26 ± 0.05 V from that of the stack with no layer, for an unknown cause. So the zero of these shifts is unsure by about that much, and those from the blank were mostly more negative than the measured ones.", "threshold_shift_of_all_cells_V": {"mean": -0.456, "standard_error": 0.061, "cells": 127, "mean_from_the_stack_with_no_layer": -0.196}, "r2SCAN": {"vacuum_step_hafnia_less_silica_eV": -0.246, "slab_gap_eV": 3.125, "highest_filled_state_shares": {"O": 0.93, "Si": 0.0, "Hf": 0.07, "Ti": 0.0, "Pb": 0.0}, "lowest_empty_state_shares": {"O": 0.26, "Si": 0.01, "Hf": 0.02, "Ti": 0.58, "Pb": 0.14}, "threshold_shift_V": -0.208, "largest_force_left_eV_per_angstrom": 0.106, "dopants": {"Pb": {"effective_coordination_number": 3.75, "oxygen_bond_angstrom": 2.396, "share_of_its_oxygens_on_Si": 0.47, "share_of_its_oxygens_on_Hf": 0.6}, "Ti": {"effective_coordination_number": 4.66, "oxygen_bond_angstrom": 1.89, "share_of_its_oxygens_on_Si": 0.12, "share_of_its_oxygens_on_Hf": 0.69}}, "Si_O_Si_bridges": 44, "oxygens_on_one_Si": 8, "O_O_bonds": 0}, "structure_from_the_learned_potentials": {"cell_angstrom": [10.5, 10.5, 29.0], "elements": "O O Si Si Si O O O Si O O Si O O Si O Si O Si Si O O O O O Si O Si O O O O Si O Si Si O O Si O O O O Si O O O O O O Si O O Si O O O O O O Si O Si O Si Si O O O Si Si O O O O O O O Hf O O Hf O Hf O Hf Hf O Hf O Hf Hf O O Hf O O O Hf O O O O O O Hf O O Hf O O Hf O O Hf O Hf O Hf O Hf Hf Hf O Hf O Hf O O O Hf O O O O O O O O O Hf O O Hf O Ti Ti Pb O O O O Ti O Pb O Ti O Pb O Pb O O O", "tags": "11100011100110011011101000011110000000100010011110101111001111101011100022111121112122111221121122212221122111211111211112212211121212112211111211111111111111111111", "positions_angstrom": [[5.117, 9.124, 10.48], [9.489, 0.31, 10.846], [0.628, 5.871, 11.044], [5.177, 0.056, 6.756], [10.236, 8.836, 7.142], [8.065, 0.122, 8.455], [1.326, 6.36, 12.431], [1.674, 10.245, 10.26], [6.684, 0.941, 12.256], [1.141, 4.42, 7.535], [4.697, 5.555, 5.575], [1.194, 2.932, 11.665], [8.064, 1.796, 12.421], [2.021, 5.082, 5.17], [1.091, 3.98, 5.969], [2.416, 3.178, 12.719], [4.354, 7.734, 10.708], [6.965, 6.523, 6.718], [8.987, 9.888, 9.609], [4.74, 5.171, 9.232], [1.252, 6.162, 9.559], [5.476, 10.496, 8.319], [7.942, 6.613, 9.105], [4.266, 1.364, 6.357], [8.49, 2.088, 6.726], [3.159, 6.142, 5.701], [2.283, 10.496, 5.385], [5.175, 0.127, 9.873], [0.379, 4.283, 11.279], [1.613, 2.334, 10.219], [4.648, 6.796, 9.412], [9.384, 10.019, 6.346], [2.674, 8.983, 5.899], [4.204, 9.258, 6.476], [2.622, 1.268, 6.369], [8.585, 3.684, 6.382], [8.774, 4.814, 7.563], [2.877, 6.382, 7.288], [2.317, 1.044, 9.551], [6.706, 0.15, 6.149], [2.934, 7.616, 5.017], [1.292, 8.655, 6.73], [9.391, 10.495, 13.735], [8.154, 0.487, 6.877], [1.854, 2.555, 5.79], [8.161, 8.736, 10.425], [3.234, 4.602, 9.13], [6.856, 9.959, 12.829], [5.111, 5.291, 16.592], [9.471, 7.399, 6.949], [5.774, 3.234, 13.958], [7.084, 4.106, 5.791], [5.522, 4.642, 10.555], [9.445, 0.915, 12.375], [6.318, 0.91, 10.688], [7.317, 6.382, 11.628], [10.009, 3.853, 5.536], [5.543, 4.683, 7.939], [2.818, 8.072, 10.98], [9.752, 6.699, 11.034], [8.294, 7.141, 10.568], [5.948, 4.622, 13.093], [2.185, 9.452, 11.589], [2.164, 1.002, 7.929], [5.915, 5.595, 11.8], [2.068, 5.464, 8.351], [0.236, 1.892, 12.491], [3.877, 1.08, 9.944], [3.275, 10.319, 12.382], [8.352, 6.4, 7.581], [6.032, 5.204, 6.465], [10.206, 9.215, 8.722], [9.314, 3.529, 22.338], [1.808, 10.39, 21.72], [2.073, 1.908, 20.194], [4.139, 9.41, 16.85], [5.568, 1.89, 13.044], [2.712, 8.405, 20.256], [3.25, 8.79, 22.168], [10.352, 8.754, 19.54], [7.665, 4.571, 20.342], [8.49, 9.246, 18.303], [9.892, 8.873, 23.983], [5.926, 3.814, 21.237], [1.838, 1.795, 23.644], [3.019, 1.753, 21.982], [7.782, 9.163, 14.422], [4.992, 5.875, 21.112], [6.446, 6.819, 16.841], [4.067, 3.572, 22.134], [8.625, 1.61, 22.134], [0.655, 0.155, 19.973], [8.981, 9.146, 16.256], [6.749, 4.946, 22.879], [5.945, 0.229, 21.064], [4.9, 1.626, 17.198], [9.704, 7.223, 22.097], [7.151, 7.936, 23.909], [5.876, 6.81, 22.958], [6.832, 7.432, 14.987], [9.819, 10.364, 21.843], [1.443, 3.745, 21.845], [1.919, 8.841, 23.798], [6.69, 2.394, 22.314], [2.268, 3.467, 18.229], [0.565, 7.116, 23.558], [1.662, 7.005, 21.86], [4.732, 1.826, 20.377], [6.056, 7.707, 19.946], [2.36, 5.37, 19.934], [1.831, 5.22, 23.867], [3.584, 2.032, 18.724], [10.089, 1.925, 20.363], [7.637, 6.944, 18.738], [8.622, 1.914, 18.743], [4.81, 7.004, 18.458], [8.658, 5.433, 22.099], [6.402, 10.378, 15.353], [0.907, 3.672, 19.782], [2.192, 7.43, 18.048], [1.003, 7.097, 19.774], [2.962, 5.366, 22.159], [0.45, 3.578, 23.539], [9.956, 3.515, 18.363], [8.321, 8.733, 22.504], [9.834, 1.613, 23.826], [3.503, 5.407, 18.122], [10.166, 5.404, 20.256], [7.464, 9.265, 20.161], [7.318, 0.026, 22.502], [5.863, 3.429, 16.822], [9.855, 5.404, 23.879], [0.272, 5.947, 14.923], [5.335, 8.581, 21.721], [7.361, 7.07, 21.495], [7.45, 0.499, 17.828], [3.88, 6.956, 23.22], [4.246, 0.214, 22.406], [6.929, 3.187, 15.075], [2.35, 0.052, 18.582], [8.696, 5.141, 18.591], [7.538, 1.417, 20.272], [6.626, 8.725, 17.521], [0.626, 10.463, 23.432], [9.922, 0.367, 18.281], [3.417, 9.004, 18.466], [5.785, 10.342, 16.965], [2.991, 5.09, 14.04], [7.951, 5.52, 16.649], [1.146, 8.248, 15.34], [0.978, 9.027, 12.584], [9.186, 7.749, 13.66], [0.458, 7.597, 13.65], [4.961, 9.637, 19.417], [8.468, 5.518, 14.398], [7.438, 3.387, 17.989], [1.006, 6.662, 16.46], [4.742, 3.835, 18.682], [3.163, 1.253, 13.967], [4.419, 3.328, 14.847], [0.237, 10.357, 15.761], [10.384, 6.366, 17.908], [2.42, 5.485, 16.406], [4.82, 6.788, 11.987]]}, "structure_after_r2SCAN": {"cell_angstrom": [10.5, 10.5, 29.0], "elements": "O O Si Si Si O O O Si O O Si O O Si O Si O Si Si O O O O O Si O Si O O O O Si O Si Si O O Si O O O O Si O O O O O O Si O O Si O O O O O O Si O Si O Si Si O O O Si Si O O O O O O O Hf O O Hf O Hf O Hf Hf O Hf O Hf Hf O O Hf O O O Hf O O O O O O Hf O O Hf O O Hf O O Hf O Hf O Hf O Hf Hf Hf O Hf O Hf O O O Hf O O O O O O O O O Hf O O Hf O Ti Ti Pb O O O O Ti O Pb O Ti O Pb O Pb O O O", "tags": "11100011100110011011101000011110000000100010011110101111001111101011100022111121112122111221121122212221122111211111211112212211121212112211111211111111111111111111", "positions_angstrom": [[5.176, 9.242, 10.508], [9.517, 0.45, 10.762], [0.662, 5.998, 11.019], [5.177, 0.056, 6.756], [10.236, 8.836, 7.142], [8.065, 0.122, 8.455], [1.37, 6.532, 12.377], [1.653, 10.408, 10.247], [6.748, 1.216, 12.137], [1.141, 4.42, 7.535], [4.697, 5.555, 5.575], [1.283, 3.081, 11.601], [8.146, 2.049, 12.255], [2.021, 5.082, 5.17], [1.091, 3.98, 5.969], [2.509, 3.341, 12.635], [4.364, 7.866, 10.639], [6.965, 6.523, 6.718], [9.02, 9.947, 9.599], [4.76, 5.262, 9.217], [1.242, 6.235, 9.505], [5.476, 10.496, 8.319], [7.972, 6.673, 9.1], [4.266, 1.364, 6.357], [8.49, 2.088, 6.726], [3.159, 6.142, 5.701], [2.283, 10.496, 5.385], [5.205, 0.232, 9.863], [0.429, 4.415, 11.259], [1.675, 2.499, 10.139], [4.681, 6.899, 9.357], [9.384, 10.019, 6.346], [2.674, 8.983, 5.899], [4.204, 9.258, 6.476], [2.622, 1.268, 6.369], [8.585, 3.684, 6.382], [8.774, 4.814, 7.563], [2.877, 6.382, 7.288], [2.34, 1.163, 9.531], [6.706, 0.15, 6.149], [2.934, 7.616, 5.017], [1.292, 8.655, 6.73], [9.413, 10.735, 13.63], [8.154, 0.487, 6.877], [1.854, 2.555, 5.79], [8.195, 8.829, 10.44], [3.253, 4.68, 9.17], [6.902, 10.238, 12.71], [5.133, 5.691, 16.451], [9.471, 7.399, 6.949], [5.831, 3.456, 13.918], [7.084, 4.106, 5.791], [5.562, 4.772, 10.539], [9.496, 1.116, 12.256], [6.334, 1.117, 10.587], [7.308, 6.553, 11.609], [10.009, 3.853, 5.536], [5.543, 4.683, 7.939], [2.826, 8.235, 10.848], [9.766, 6.788, 11.034], [8.32, 7.24, 10.551], [5.971, 4.848, 13.074], [2.198, 9.587, 11.533], [2.164, 1.002, 7.929], [5.918, 5.765, 11.761], [2.068, 5.464, 8.351], [0.327, 2.025, 12.398], [3.897, 1.17, 9.921], [3.285, 10.412, 12.367], [8.352, 6.4, 7.581], [6.032, 5.204, 6.465], [10.206, 9.215, 8.722], [9.287, 4.039, 22.163], [1.781, 10.899, 21.545], [2.015, 2.406, 20.031], [4.109, 9.868, 16.658], [5.643, 2.151, 12.95], [2.697, 8.904, 20.078], [3.223, 9.3, 21.993], [10.335, 9.24, 19.382], [7.637, 5.056, 20.178], [8.472, 9.717, 18.168], [9.865, 9.383, 23.808], [5.909, 4.316, 21.1], [1.811, 2.304, 23.47], [2.992, 2.263, 21.807], [7.76, 9.476, 14.338], [4.972, 6.402, 20.919], [6.423, 7.254, 16.698], [4.04, 4.081, 21.959], [8.598, 2.12, 21.959], [0.617, 0.658, 19.808], [8.971, 9.536, 16.132], [6.722, 5.455, 22.704], [5.912, 0.713, 20.893], [4.865, 2.03, 17.1], [9.678, 7.733, 21.922], [7.124, 8.446, 23.734], [5.849, 7.319, 22.783], [6.735, 7.814, 14.838], [9.792, 10.874, 21.668], [1.416, 4.255, 21.67], [1.892, 9.351, 23.623], [6.67, 2.904, 22.156], [2.243, 3.939, 18.06], [0.538, 7.626, 23.383], [1.635, 7.515, 21.684], [4.663, 2.284, 20.219], [6.018, 8.184, 19.778], [2.336, 5.867, 19.756], [1.804, 5.73, 23.692], [3.52, 2.469, 18.572], [10.046, 2.429, 20.187], [7.607, 7.406, 18.605], [8.584, 2.399, 18.571], [4.782, 7.476, 18.272], [8.631, 5.943, 21.924], [6.412, 10.792, 15.204], [0.878, 4.168, 19.611], [2.174, 7.915, 17.867], [0.988, 7.589, 19.61], [2.935, 5.876, 21.984], [0.423, 4.088, 23.364], [9.936, 4.009, 18.201], [8.294, 9.242, 22.33], [9.807, 2.122, 23.651], [3.513, 5.86, 17.973], [10.139, 5.902, 20.109], [7.437, 9.754, 19.997], [7.291, 0.536, 22.327], [5.819, 3.815, 16.723], [9.828, 5.913, 23.704], [0.275, 6.249, 14.844], [5.308, 9.091, 21.546], [7.333, 7.579, 21.329], [7.434, 0.967, 17.653], [3.853, 7.466, 23.045], [4.219, 0.724, 22.231], [6.991, 3.463, 15.027], [2.33, 0.546, 18.41], [8.678, 5.625, 18.451], [7.487, 1.919, 20.092], [6.613, 9.17, 17.376], [0.599, 10.972, 23.257], [9.893, 0.848, 18.118], [3.39, 9.479, 18.278], [5.774, 10.774, 16.816], [3.038, 5.34, 13.935], [7.999, 6.033, 16.502], [1.089, 8.591, 15.172], [0.94, 9.188, 12.456], [9.132, 7.999, 13.58], [0.399, 7.812, 13.551], [4.942, 10.116, 19.214], [8.488, 5.753, 14.332], [7.427, 3.894, 17.828], [1.019, 7.068, 16.336], [4.71, 4.272, 18.539], [3.276, 1.425, 13.901], [4.476, 3.572, 14.8], [0.248, 10.715, 15.589], [10.398, 6.83, 17.78], [2.474, 5.936, 16.247], [4.777, 6.912, 11.926]]}, "run_times": ["melt and quench of 2 cells with the learned potential PET-MAD, 64 runs (164 atoms): 3,334 to 6,077 s each on 4 vCPUs (AMD EPYC).", "r²SCAN relaxation, 127 runs (164 atoms): 115 to 1,108 s each on 16 vCPUs (AMD EPYC, Intel Xeon).", "HSE06 single point, 4 runs (164 atoms): 477 to 693 s each on 16 vCPUs (AMD EPYC)."]}